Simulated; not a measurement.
{"what": "The least recoil energy that knocks GeH off a surface, as in sputtering and in the ion step of plasma atomic layer etching", "surface": "Si₀.₅Ge₀.₅(100)-(2×1), with one H on each dimer atom", "kick": "It's given to the group GeH, led by its Ge, along the outward normal.", "series": "Other records change the material, its ending, the modifier, its coverage, the kicked atoms or the angle.", "method": "Born–Oppenheimer molecular dynamics in plane-wave PAW DFT, with r²SCAN in VASP, a cutoff of 400 eV and no dipole correction. It has a shifted 2×2 mesh, Gaussian smearing of 0.08 eV, whose free energy it follows, and the PAW files Ge, H and Si.", "search": "The kicked atoms are given one common velocity, and the rest start still, at 0 K. Velocity Verlet moves them on VASP's forces, with no thermostat and a time step that keeps each move under about 0.1 Å. As bonds stretch, the electrons are solved again from spin-polarised starts, and a lower state is taken. A trial near the threshold then goes back to about where that state became the lower. The energy that it still gains is added to the outward motion of the kicked atoms and their ligands. A trial ends once the leading atom has turned back, or has come clear, with whatever it carries, by 2.5 Å more than the covalent radii's sum and at least 4 Å, or by 0.8 Å less once it's over the whole slab and pulled by under 0.2 eV/Å. One that does neither in 1.6 ps or 700 steps, or that nears the slab's next image, counts as not leaving. One that is clear counts as leaving if it has energy to spare. That is its kinetic energy along the normal, less the binding that remains and the numerical drift of the total energy, of which a hot molecule, or one with atoms that weren't kicked, is charged only its rise's share. The binding comes from the slab and the fragment calculated apart, each neutral and as it stands. Kicks are tried until one that takes it off and one that doesn't lie within 6%. That assumes that a stronger kick never does less, which can fail where the atom runs into others or can take them with it. Where that seemed likely, a weaker kick was tried too.", "limits": "This is one site and one direction, and counts only the first flight. What leaves is taken to be neutral, and the electrons stay in their lowest state that was found. Their total spin is free to change, which a real flight may be too quick for, and would then cost more. There are no vibrations, which would spread the threshold, and no spin–orbit coupling, which would lower it for a heavy open-shell atom. It isn't the ion energy at which sputtering begins, since an ion passes on only part of its energy, and that has to be turned outwards.", "check_against_measurements": "Three thresholds in r²SCAN were checked against electron-beam damage. A threshold's largest part is the energy to free an atom, which was checked by 24 elements' cohesive energies, without zero-point or spin–orbit terms. In r²SCAN those are a mean of 0.36 eV (6%) off, and the differences between elements 0.51 eV (25%), of which 94% have the right sign. The three thresholds meet the marks that were set beforehand, and those differences miss theirs, of 20%. Neither check has a surface of this sort, so it's unchecked.", "slab": "Ge₂₈H₂₄Si₂₈, over 122 Å². The slab was cut from the bulk crystal, with 7 atomic layers and an H-capped back. The lowest 2 layers and their H are held. The alloy is one random arrangement, with each layer half Ge and every dimer Si–Ge, whereas Ge gathers at a real face. Its lattice is r²SCAN+rVV10's, from our DFT code. Its free atoms were relaxed in r²SCAN in VASP, to a largest force of 0.03 eV/Å.", "threshold_in_r²SCAN": {"eV": 8.51, "between_eV": [8.28, 8.735], "found": "as the middle of those two kicks, to within 2.7%", "the_Ge_leaves_just_above_it_as": "GeH", "ratio_to_the_frozen_removal_energy": 1.41, "note": "After a kick of 8.28 eV, GeH turns back, with any bonds to the slab stretched far or broken. It then still has 1.2 eV of sideways motion, and wasn't followed further, so it might bounce off, and a kick under this threshold remove it in the end."}, "the_kicked_atoms": {"about": "In r²SCAN, before the kick. Bonds are judged by distance, up to 1.25 times the covalent radii's sum, but none is counted between a compound's cations, and only one for an H on a non-metal. Bader's charges scatter by about 0.1 e between like atoms, and divide a bond between the host's own atoms unreliably.", "kicked_mass_Da": 73.6, "depth_of_the_Ge_under_the_highest_atom_Å": 1.45, "bonds_to_the_rest_Å": {"Ge–Ge": [2.44, 2.45], "Ge–Si": [2.45]}, "bonds_within_the_group_Å": {"Ge–H": [1.54]}, "Bader_charges_e": {"the_kicked_Ge": 0.2, "the_whole_group": -0.08, "mean_of_the_atoms_that_hold_it": {"Ge": -0.21, "Si": 0.81}}, "the_slab's_gap_on_these_k_points_eV": 1.71}, "frozen_removal_energy": {"about": "The energy to take the kicked atoms far away with every atom frozen, theirs and the slab's, as single points on the r²SCAN structure. The slab and the free atoms are each neutral, and each the lowest that a few starting spins led to. The other methods start from r²SCAN's electronic states, and only rVV10 has long-range dispersion. Nothing relaxes, so it's more than a desorption energy.", "eV": {"r²SCAN": 6.03, "r²SCAN+rVV10": 6.19, "PBEsol": 6.09, "RPBE": 5.15, "HSE06": 6.12}, "the_methods": "agree that it costs energy", "spread_eV": 1.04, "spread_%_of_r²SCAN's": 17.2, "moments_in_r²SCAN_μB": {"free GeH": 1, "the slab that is left": 1.0}}, "trials_in_r²SCAN": [{"kick_eV": 8.28, "outcome": "the Ge turned back, while still moving fast sideways", "after_fs": 275, "steps_calculated": 250, "highest_rise_of_the_group's_centre_Å": 4.21, "gained_by_changes_of_spin_state_eV": 0.04, "drift_of_the_total_energy_%_of_the_kick": -0.4}, {"kick_eV": 8.735, "outcome": "GeH leaves", "after_fs": 215, "steps_calculated": 195, "highest_rise_of_the_group's_centre_Å": 4.7, "kinetic_energy_along_the_normal_eV": 0.3, "binding_that_remains_eV": 0.12, "spare_eV": 0.2, "gained_by_changes_of_spin_state_eV": 0.04, "drift_of_the_total_energy_%_of_the_kick": -0.6}], "the_slowest_flight_that_left": {"about": "In r²SCAN, after the kick of 8.735 eV. The rise, the kinetic energy and the pull are along the normal, for the centre of mass of the kicked atoms with any ligands that hung on them, less any that have broken away. Their moment is that within the PAW spheres, which hold only part of it.", "columns": ["fs", "rise_Å", "kinetic_energy_eV", "the_cell's_potential_energy_eV", "pull_back_eV_per_Å", "moment_μB"], "rows": [[10.65, 0.5, 7.92, 0.8, 2.98, 0.0], [22.46, 1.01, 6.06, 2.49, 4.07, 0.0], [36.44, 1.51, 4.08, 4.23, 3.26, 0.0], [52.53, 2.0, 3.15, 4.46, 1.4, 0.02], [72.01, 2.53, 2.41, 5.12, 1.46, 0.08], [93.03, 3.02, 1.71, 5.39, 1.35, 0.0], [118.23, 3.51, 1.23, 6.12, 0.95, 0.09], [149.83, 4.0, 0.72, 6.34, 0.88, 0.21], [194.9, 4.51, 0.35, 6.51, 0.31, 0.34]], "hardest_pull_eV_per_Å": 4.08, "at_a_rise_of_Å": 1.09, "as_GeH_comes_clear": {"angle_from_the_normal_deg": 59, "kinetic_energy_of_its_sideways_motion_eV": 0.85, "kinetic_energy_of_its_rotation_and_vibration_eV": 0.43, "kinetic_energy_of_the_slab_eV": 0.79, "largest_move_of_an_atom_of_the_slab_Å": 1.11}}, "tests_of_the_method": {"The frozen removal energy in r²SCAN on a Γ-centred 3×3 mesh": {"eV": 6.02, "difference_eV": 0.0, "difference_%": 0.0}}, "structure": {"about": "In Å, with atoms counted from 0.", "cell": [[11.067, 0.0, 0.0], [0.0, 11.067, 0.0], [0.0, 0.0, 24.6]], "symbols": ["Si", "Si", "Ge", "Si", "Ge", "Si", "Ge", "Ge", "Ge", "Si", "Ge", "Si", "Si", "Si", "Ge", "Ge", "Si", "Ge", "Ge", "Si", "Ge", "Si", "Si", "Ge", "Si", "Ge", "Si", "Ge", "Si", "Ge", "Ge", "Si", "Ge", "Si", "Si", "Ge", "Si", "Ge", "Ge", "Si", "Ge", "Si", "Si", "Ge", "Ge", "Ge", "Si", "Si", "Si", "Ge", "Si", "Ge", "Si", "Ge", "Si", "Ge", "H", "H", "H", "H", "H", "H", "H", "H", "H", "H", "H", "H", "H", "H", "H", "H", "H", "H", "H", "H", "H", "H", "H", "H"], "positions": [[8.3, 5.533, 2.959], [0.0, 8.3, 2.959], [8.3, 0.0, 2.959], [0.0, 2.767, 2.959], [2.767, 5.533, 2.959], [5.533, 8.3, 2.959], [2.767, 0.0, 2.959], [5.533, 2.767, 2.959], [9.683, 4.15, 4.343], [1.383, 6.917, 4.343], [9.683, 9.683, 4.343], [1.383, 1.383, 4.343], [4.15, 4.15, 4.343], [6.917, 6.917, 4.343], [4.15, 9.683, 4.343], [6.917, 1.383, 4.343], [0.055, 5.512, 5.702], [2.754, 8.278, 5.742], [11.064, 0.047, 5.761], [2.722, 2.809, 5.672], [5.534, 5.534, 5.721], [8.256, 8.3, 5.685], [5.55, 11.046, 5.715], [8.334, 2.74, 5.787], [1.366, 4.125, 7.134], [4.163, 6.92, 7.224], [1.399, 9.705, 7.058], [4.115, 1.384, 6.985], [6.936, 4.166, 7.061], [9.664, 6.899, 6.986], [6.907, 9.665, 7.171], [9.717, 1.401, 7.233], [2.729, 5.491, 8.616], [5.537, 8.306, 8.647], [2.767, 11.056, 8.361], [5.536, 2.775, 8.365], [8.276, 5.544, 8.36], [11.053, 8.326, 8.363], [8.342, 11.059, 8.639], [0.038, 2.762, 8.582], [4.227, 4.078, 9.95], [6.988, 6.837, 9.846], [4.083, 9.777, 9.839], [6.827, 1.436, 9.937], [9.633, 4.238, 9.854], [1.286, 6.985, 9.929], [9.784, 9.611, 9.916], [1.457, 1.285, 9.824], [6.066, 5.081, 11.116], [8.8, 7.782, 11.122], [4.993, 0.453, 11.114], [7.776, 3.325, 11.162], [10.526, 6.05, 11.139], [2.265, 8.878, 11.125], [0.508, 10.594, 11.073], [3.258, 2.177, 11.147], [7.483, 4.721, 2.046], [9.133, 6.326, 2.044], [0.831, 9.102, 2.049], [10.237, 7.505, 2.044], [7.467, 10.225, 2.018], [9.121, 0.841, 2.006], [10.257, 1.954, 2.036], [0.807, 3.582, 2.037], [3.584, 6.371, 2.0], [1.93, 4.685, 2.029], [6.342, 9.119, 2.042], [4.724, 7.488, 2.036], [1.928, 10.234, 2.017], [3.598, 0.842, 2.015], [6.372, 3.599, 2.017], [4.704, 1.916, 2.021], [5.721, 5.489, 12.507], [8.372, 8.155, 12.558], [5.344, 0.043, 12.503], [8.187, 2.981, 12.611], [10.865, 5.653, 12.534], [2.665, 8.533, 12.577], [0.165, 11.002, 12.465], [2.829, 2.523, 12.589]], "held_atoms": [0, 1, 2, 3, 4, 5, 6, 7, 8, 9, 10, 11, 12, 13, 14, 15, 56, 57, 58, 59, 60, 61, 62, 63, 64, 65, 66, 67, 68, 69, 70, 71], "kicked_atoms": [51, 75], "direction_of_the_kick": [0, 0, 1], "moves_of_over_0.2_Å_by_the_end_of_the_trial_at_8.735_eV": {"Ge 27": [0.12, 0.04, 0.18], "Ge 29": [-0.08, -0.13, 0.2], "Ge 32": [0.09, -0.06, 0.23], "Ge 35": [0.11, 0.12, 0.26], "Si 36": [-0.09, -0.14, 0.26], "Ge 40": [0.14, 0.07, 0.39], "Si 41": [0.02, 0.02, 0.24], "Ge 43": [0.41, 0.21, 0.11], "Ge 44": [-0.22, -0.43, 0.12], "Si 48": [-0.3, 0.5, 0.46], "Ge 49": [0.07, -0.08, 0.2], "Si 50": [0.22, 0.1, 0.17], "Ge 51": [-1.35, 1.41, 4.72], "Si 52": [-0.1, -0.27, 0.13], "H 72": [-0.72, 0.84, 0.11], "H 73": [0.08, -0.05, 0.19], "H 74": [0.15, 0.03, 0.16], "H 75": [-0.19, 1.98, 3.02], "H 76": [0.02, -0.17, 0.12], "H 79": [-0.03, -0.15, 0.16]}}, "run_times": ["r²SCAN relaxation in VASP (80 atoms): 371 s on 32 vCPUs (AMD EPYC).", "single point in VASP (r²SCAN), 5 runs (78 to 80 atoms): 66 to 1,119 s each on 32 vCPUs (AMD EPYC).", "single points of a free atom or molecule in VASP, in several spin states (r²SCAN), 2 runs (2 atoms): 47 to 60 s each on 16 vCPUs (AMD EPYC, Intel Xeon).", "a leg of a r²SCAN trajectory in VASP, 6 runs (80 atoms): 1,929 to 4,642 s each on 32 vCPUs (AMD EPYC, Intel Xeon).", "single points in VASP (r²SCAN, r²SCAN+rVV10, PBEsol, RPBE), 2 runs (78 to 80 atoms): 171 to 597 s each on 32 vCPUs (AMD EPYC).", "single points of a free atom or molecule in VASP, in several spin states (r²SCAN, r²SCAN+rVV10, PBEsol, RPBE) (2 atoms): 66 s on 16 vCPUs (Intel Xeon).", "r²SCAN single point in VASP, with Bader's charges by critic2 (80 atoms): 160 s on 32 vCPUs (AMD EPYC).", "single points in VASP (r²SCAN, HSE06), 2 runs (78 to 80 atoms): 586 to 1,377 s each on 32 vCPUs (AMD EPYC).", "single points of a free atom or molecule in VASP, in several spin states (r²SCAN, HSE06) (2 atoms): 57 s on 16 vCPUs (AMD EPYC)."]}